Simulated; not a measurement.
{"molecule": "Ru(C4H6)(CO)2", "what": "The cross section and rate for the ionisation of (butadiene)dicarbonylruthenium by electrons, with its polarisability, in the gas", "formula": "C6H6O2Ru", "ligands": {"C4H6": "butadiene", "CO": "carbonyl"}, "about": "Each species is calculated as one molecule in vacuum, in its lowest form found. Molecules are chosen to fill series, and some have never been made.", "series": ["The ions of M(C4H6)(CO)2, in the gas", "The ions of Ru(CO)2L (L neutral), in the gas", "The ions of Ru(C4H6)(CO)ₙ, in the gas"], "method": {"structure": "The lowest form found of the neutral, a singlet, from starts that the learned potential OrbMol-v2 proposed. It was relaxed in ωB97X-D3(BJ), in PySCF.", "cross_section": "The binary-encounter-Bethe (BEB) model of Kim and Rudd (Phys. Rev. A 50, 3954), a formula with no fitted constant, on the binding and kinetic energies of Hartree–Fock orbitals from PySCF 2.15.1. Those are in def2-TZVP. The level with the largest share (49%) of the orbital that ωB97X-D3(BJ)'s ion lacks is moved to ωB97M-V's vertical ionisation energy, as is any that lies above that, and the others keep Hartree–Fock's energies, which are often too deep. The rates depend strongly on those levels, so they're rougher than the peak. It's the total over all the ions that a collision gives, but leaves out excitation followed by autoionisation. Orbitals of like energies are listed together. Atoms beyond Ne have that basis uncontracted, and SBKJC core potentials, after Huo and Kim (Chem. Phys. Lett. 319, 576). Ionisation from those cores is left out.", "on_G₀W₀'s_levels": "The same sum, on ωB97X-D3(BJ)'s orbitals in that basis, with their binding energies from PySCF's G₀W₀ (density-fitted, by analytic continuation), and with no level moved. Each estimates a band of the photoelectron spectrum, without spin–orbit coupling, though beyond about 20 eV a real band often breaks up into satellites. Levels that DFT puts deeper than 40 eV only keep DFT's energies, and are marked so. A level's make-up is Löwdin's, in the free atoms' orbitals.", "dipole_and_polarisability": "ωB97M-V without its VV10 term, in PySCF, with all electrons in x2c-TZVPPall and diffuse functions. The polarisability is the electronic part alone, from the dipole in small static fields."}, "checks_against_measurements": ["On 1 measured peak cross section of a transition metal's compound, BEB on Hartree–Fock's levels is off by 0.30 Å² (2.0%), but that is too few to judge. BEB on G₀W₀'s levels is off by 9.7%.", "The rates, and the cross sections away from the peak, aren't checked.", "On 23 measured first photoelectron bands of transition metals' compounds (mostly closed shells), G₀W₀ is off by a mean of 0.25 eV (2.6%) and at most 0.7 eV, which passes the limit of 5% that was set beforehand. Their deeper levels aren't checked.", "On 16 measured polarisabilities (of hydrides, halides, three metallocenes and OsO4), ωB97M-V is off by a mean of 0.31 Å³ (3.6%), which passes the limit of 6% that was set beforehand, as do its trends. It had no case like this one, so this counts as unchecked."], "vertical_ionisation_energy_eV": {"ωB97M-V": 8.07, "PBE0-D3(BJ)": 8.13, "r²SCAN-D4": 8.17, "B2GP-PLYP-D3(BJ)": 8.35}, "Hartree–Fock_orbitals_[binding_eV,kinetic_eV,electrons]": [[8.6, 39.3, 2, "moved to the ionisation energy"], [10.1, 57.6, 2], [10.3, 47.2, 2], [10.8, 51.0, 2], [10.9, 62.5, 2], [12.6, 33.2, 2], [14.4, 32.8, 4], [15.2, 33.6, 2], [16.5, 35.5, 2], [17.1, 51.8, 6], [17.5, 50.8, 4], [17.8, 48.1, 2], [18.8, 27.7, 2], [19.9, 34.0, 2], [21.7, 68.3, 4], [23.7, 36.0, 2], [26.6, 39.5, 2], [30.2, 39.6, 2], [40.7, 77.3, 4], [60.1, 59.5, 6], [87.4, 37.1, 2], [307.1, 436.0, 12], [561.8, 794.4, 4]], "BEB_cross_section_Å²": {"10 eV": 0.378, "12 eV": 1.25, "15 eV": 2.96, "20 eV": 6.5, "30 eV": 12.6, "50 eV": 18.0, "70 eV": 19.4, "100 eV": 19.4, "200 eV": 15.9, "500 eV": 9.64, "1000 eV": 5.92}, "its_peak": {"eV": 82, "Å²": 19.6}, "BEB_rate_coefficient_for_Maxwellian_electrons_m³_per_s": {"kT = 2 eV": {"value": 6.6e-16, "with_the_methods'_highest_and_lowest_ionisation_energies": [5.9e-16, 6.6e-16]}, "kT = 3 eV": {"value": 4.4e-15, "with_the_methods'_highest_and_lowest_ionisation_energies": [4.1e-15, 4.4e-15]}, "kT = 5 eV": {"value": 2.6e-14, "with_the_methods'_highest_and_lowest_ionisation_energies": [2.5e-14, 2.6e-14]}, "kT = 10 eV": {"value": 1.3e-13, "with_the_methods'_highest_and_lowest_ionisation_energies": [1.3e-13, 1.3e-13]}}, "on_G₀W₀'s_levels": {"G₀W₀_levels_[binding_eV,kinetic_eV,electrons,make-up]": [[8.2, 47.5, 2, "41% C 2p, 41% Ru 4d"], [8.6, 57.7, 2, "69% Ru 4d"], [8.8, 60.2, 2, "74% Ru 4d"], [9.1, 57.4, 2, "65% Ru 4d"], [10.3, 41.3, 2, "63% C 2p, 27% Ru 4d"], [11.8, 33.4, 2, "79% C 2p"], [13.2, 34.6, 2, "65% C 2p, 26% H 1s"], [13.5, 33.3, 2, "60% C 2p, 31% H 1s"], [14.0, 35.4, 2, "64% C 2p, 24% H 1s"], [15.0, 46.4, 2, "45% C 2p, 42% O 2p"], [15.2, 51.4, 8, "46% O 2p, 31% C 2p"], [15.5, 50.5, 2, "49% O 2p, 34% C 2p"], [15.6, 44.7, 2, "42% C 2p, 31% O 2p"], [17.1, 27.7, 2, "62% C 2p, 24% H 1s"], [18.0, 35.3, 2, "35% C 2p, 33% H 1s"], [18.5, 66.9, 4, "45% O 2p, 24% C 2s"], [20.9, 36.9, 2, "39% C 2s, 32% C 2p"], [23.0, 40.6, 2, "56% C 2s, 21% C 2p"], [25.9, 40.3, 2, "65% C 2s"], [34.2, 78.4, 4, "58% O 2s"], [53.1, 59.9, 6, "97% Ru 4p", "DFT's"], [76.6, 37.4, 2, "94% Ru 4s", "DFT's"], [281.0, 435.5, 12, "99% C 1s", "DFT's"], [524.8, 793.7, 4, "100% O 1s", "DFT's"]], "BEB_cross_section_Å²": {"10 eV": 0.723, "12 eV": 1.97, "15 eV": 4.15, "20 eV": 8.87, "30 eV": 15.9, "50 eV": 21.6, "70 eV": 23.1, "100 eV": 22.7, "200 eV": 18.4, "500 eV": 11.0, "1000 eV": 6.75}, "its_peak": {"eV": 78, "Å²": 23.1}, "BEB_rate_coefficient_for_Maxwellian_electrons_m³_per_s": {"kT = 2 eV": 9.9e-16, "kT = 3 eV": 6.3e-15, "kT = 5 eV": 3.5e-14, "kT = 10 eV": 1.7e-13}, "agreement": "Its first level, at 8.16 eV, is 1% above ωB97M-V's vertical ionisation energy without its spin–orbit shift. Its peak is 18% above that on Hartree–Fock's levels, and its rate at kT = 3 eV is 44% above theirs."}, "in_ωB97M-V": {"dipole_moment_D": 2.34, "mean_polarisability_Å³": 16.7}, "atoms_in_ωB97X-D3(BJ)_Å": "Ru 0.000 0.000 0.000; C 1.859 0.064 1.192; C 0.960 1.070 1.657; C -0.378 0.749 1.983; C -0.757 -0.646 1.820; H 1.897 -0.910 1.690; H 2.819 0.401 0.791; H 1.224 2.129 1.551; H -1.095 1.539 2.222; H -1.824 -0.879 1.908; H -0.120 -1.422 2.261; C -1.742 0.174 -0.717; O -2.809 0.278 -1.123; C 0.426 -1.612 -0.906; O 0.649 -2.665 -1.298", "run_times": ["ωB97X-D3(BJ) relaxations of a neutral species, with its vibrations, and its single points in four functionals and with spin–orbit coupling, and its ions at that structure, its Hartree–Fock orbitals and its dipole in small fields, in PySCF (15 atoms): 1,429 s on 8 vCPUs (AMD EPYC).", "ωB97X-D3(BJ) single points of a neutral and its cation, with the neutral's Hartree–Fock orbitals and G0W0 levels, in PySCF (15 atoms): 160 s on 8 vCPUs (AMD EPYC)."]}